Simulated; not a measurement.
{"formula": "ErPdSb", "space_group": "F-43m", "property": "relaxed structure and ground state", "method": {"name": "r²SCANh", "program": "our DFT code", "in_general": "The crystal is relaxed with density functional theory in our DFT code, a plane-wave PAW code, using r²SCANh, a hybrid of r²SCAN with a tenth of exact exchange, with spin. DFT starts from a learned potential's guess (PET-MAD or PET-OMat) where that lies near the starting structure, and from the starting structure too where the guess goes far. A few collinear magnetic orders are tried wherever a moment survives, and the relaxation keeps the starting symmetry unless such an order lowers it. All this is at 0 K, for perfectly ordered crystals, without zero-point energy, spin–orbit coupling, a Hubbard U or long-range dispersion forces. Here r²SCAN relaxes each crystal first and searches its magnetic orders. r²SCANh then relaxes it again on a coarser k-mesh, and its energy is corrected to the usual mesh by the change that r²SCAN shows between the two. That leaves an error of about 2 meV per atom in an insulator, and up to 20 in a metal. Where both functionals give a crystal no moments and a gap of over 0.15 eV, and r²SCAN shows that the coarser mesh displaces its structure, that is corrected in the same way.", "caveats": ["Holding 4f in the core can leave false steps in formation energy against La and Lu, which keep it in the valence. We haven't measured them in r²SCANh. A frozen 4f shell overstates the lanthanides' contraction. In our r²SCAN tests against measured cells, insulators' volumes were typically 2% too large with Pr or Nd and 1 to 2% too small with Dy to Tm, against 0.5% too large with Y, La or Lu.", "Our PAW files hold the 4f electrons of Er in the core, as those of a trivalent ion, so its 4f moments and levels are left out unless a method treats that shell by name."]}, "notes": ["Er is calculated as trivalent, with its 4f electrons held in the core, so their moment and levels are left out. Its PAW file is pslibrary's, regenerated by Quantum ESPRESSO 7.5's atomic code with an added f projector that was set by agreement with VASP.", "Holding 4f in the core can leave false steps in formation energy against La and Lu, which keep it in the valence. We haven't measured them in r²SCANh. A frozen 4f shell overstates the lanthanides' contraction. In our r²SCAN tests against measured cells, insulators' volumes were typically 2% too large with Pr or Nd and 1 to 2% too small with Dy to Tm, against 0.5% too large with Y, La or Lu."], "values": {"volume_Å3_per_atom": 22.94, "density_g_per_cm3": 9.54, "band_gap_eV": 0.59, "least_direct_gap_eV": 1.42, "magnetic_order_without_4f_moments": "none"}, "structure": {"cell": {"a": 6.505}, "sites": [["Er", "4a", 0, 0, 0], ["Pd", "4c", 0.25, 0.25, 0.25], ["Sb", "4b", 0.5, 0.5, 0.5]], "relaxed_in": "r²SCANh", "starting_structure": "a calculated one from the Materials Project", "before_relaxation": {"space_group": "F-43m", "cell": {"a": 6.524}, "sites": [["Er", "4a", 0, 0, 0], ["Pd", "4c", 0.25, 0.25, 0.25], ["Sb", "4b", 0.5, 0.5, 0.5]]}}, "notes_on_the_results": {"notes": ["Relaxed ErPdSb: space group F-43m, 3 atoms in the primitive cell, 22.94 Å³ per atom, 9.54 g/cm³", "Neighbours: Er has 4 Pd at 2.82 Å and 6 Sb at 3.25 Å. Pd has 4 Sb at 2.82 Å and 4 Er at 2.82 Å. Sb has 4 Pd at 2.82 Å and 6 Er at 3.25 Å.", "Formation energy: −1.348 eV per atom, from hcp Er (space group P6_3/mmc), fcc Pd (space group Fm-3m, ferromagnetic in the lowest state that our search found in r²SCANh, unlike the real metal) and rhombohedral Sb (space group R-3m).", "Magnetism: no moments. Er's 4f moment is left out, since its 4f electrons are held in the core. No lower state with moments came from a search in r²SCAN, or from a start with high spins in r²SCANh.", "r²SCAN had relaxed the crystal to 23.07 Å³ per atom.", "Band gap (r²SCANh): 0.59 eV, indirect, from Γ to X. The least direct gap is 1.42 eV, at a point near k = (0.09, 0.04, 0). On this structure r²SCAN's gap is 0.28 eV, and its least direct gap is 1.10 eV. Here k is in the reciprocal axes of the conventional cell."]}, "run_times": {"this_calculation": ["Our DFT code, r²SCAN single point, 6 runs (3 atoms): from 5 s (6×6×6 k-mesh, light settings) to 7 s (8×8×8 k-mesh) on 4 vCPUs, summing to 37 s.", "Our DFT code, r²SCAN relaxation (3 atoms, 7×7×7 k-mesh, 4 steps): 6 s on 4 vCPUs (AMD EPYC).", "Our DFT code, r²SCANh single point, 4 runs (3 atoms): from 6 s (6×6×6 k-mesh) to 19 s (5×5×5 k-mesh, spin-polarised) on 16 vCPUs (AMD EPYC), summing to 54 s.", "Our DFT code, r²SCANh relaxation (3 atoms, 5×5×5 k-mesh, 4 steps): 33 s on 16 vCPUs (AMD EPYC).", "Our DFT code, r²SCAN single point with band energies, 6 runs (3 atoms, 7×7×7 k-mesh): from 6 s (bands at 15 k-points) to 9 s (bands at 72 k-points) on 4 vCPUs (Intel Xeon), summing to 43 s.", "Our DFT code, r²SCANh single point with band energies (3 atoms, 6×6×6 k-mesh, bands at 1 k-point): 16 s on 16 vCPUs (Intel Xeon).", "Together these used 33 vCPU-minutes."]}}